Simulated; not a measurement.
{"formula": "Ti8Nb", "space_group": "I4/mmm", "property": "electric field gradients and quadrupole couplings", "method": {"name": "r²SCAN", "program": "dft", "known_error": "In our tests on 74 crystals, 83 quadrupole couplings of various elements lay typically 10% from the measured ones, and within 25% four times in five, though small ones can be far off."}, "caution": "Some of these results are doubtful; see the notes after them.", "values": {"sites": null}, "structure": {"cell": {"a": 8.764, "c": 4.084}, "sites": [["Ti", "8h", 0.3311, 0.3311, 0], ["Ti", "8i", 0.3359, 0, 0], ["Nb", "2a", 0, 0, 0]], "relaxed_in": "r²SCAN", "starting_structure": "a calculated one from the Alexandria database"}, "ground_state": {"method": "r²SCAN", "program": "dft", "energy_above_hull_meV_per_atom": 94, "magnetic_order": "none"}, "notes_on_the_results": {"notes": ["The gradients are for atoms at rest. Vzz is the tensor's principal value of largest size, in 10²¹ V/m², and η its asymmetry. C_Q is the size of eQVzz/h, for ⁹³Nb, which has spin 9/2 and Q = −320 mb (Stone, IAEA, INDC(NDS)-0833, 2021). A site's number counts its element's sites in the structure's order. None is given as a value, since a gradient at Nb didn't settle.", "The gradient at Nb didn't settle, since its Vzz of about −0.09 changes by 0.04 on a coarser mesh of k-points.", "Vzz at other sites: Ti1 −0.36, Ti2 −0.17.", "At another element's site that isn't called unsure, a coarser mesh of k-points may change the gradient by up to a quarter, or by 0.04 × 10²¹ V/m² where it is small."]}, "run_times": {"this_property": ["r²SCAN single point with electric field gradients (9 atoms, 2,560 k-points): 11 s on 16 vCPUs (AMD EPYC).", "r²SCAN single point with electric field gradients (9 atoms, 1,296 k-points): 24 s on 4 vCPUs (AMD EPYC).", "Together these used 4.5 vCPU-minutes."]}}